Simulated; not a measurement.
{"material": "ZnO with Cd on 25% of the cation sites, as a (0001) film at +3% biaxial strain", "series": ["ZnO with 12 X on cation sites, in a cell of 48 formula units, as a film at +3% strain: the element X changes", "ZnO with n Cd on cation sites, in a cell of 48 formula units, as a film at +3% strain: the number n changes", "ZnO with 12 Cd on cation sites, in a cell of 48 formula units, as a film: the strain changes"], "method": "Plane-wave PAW DFT in our DFT code, with static nuclei, in a neutral periodic cell of 48 formula units, Zn36Cd12O48. Structures were searched with the learned potential PET-MAD, which also proposed the steps, and relaxed on r²SCAN+rVV10's forces at the k-point (¼, ¼, ¼). Values in r²SCAN, PBEsol and LDA are each relaxed again in that functional, on its own lattice, and HSE06's are single points on the r²SCAN+rVV10 structures. Energies, gaps and charges are taken on four k-points that include Γ, after a search for lower electronic states, which also tries spin in the main method, and in the others if the gap is narrow. A gap is between the last filled and the first empty level there, a defect's included. The smooth cutoff is centred at 570 eV, or 510 eV in HSE06. The film is a bulk cell with no surfaces, whose plane is held at this strain from the same composition's stress-free wurtzite phase (positive is tensile). Its height is free. The cations are in one fixed quasi-random arrangement. Coordinations are Hoppe's effective ones, with their weighted bond lengths. The layered structure is the wurtzite's own cell, relaxed with each column's mean buckling held at zero, so it needn't be a minimum. Two cells' levels are lined up by the mean electrostatic potential at their O atoms. There is no vibrational, surface or interface energy.", "known_errors": ["The checks against measurements give mean differences, for r²SCAN+rVV10 unless another method is named. Our marks were set beforehand. A value's is in brackets, and changes between compositions or stresses have to be within 50% of their size, with 80% going the right way.", "The lattice constant a, against AlScN and GaScN films: 0.8% off on 13 values (mark 1%); the changes are 31% off; 9 of 9 go the right way. This met our marks.", "The ratio c/a, against AlScN, AlBN, GaScN and ZnMgO films: 0.9% off on 20 values (mark 1.5%); the changes are 33% off; 12 of 12 go the right way. This met our marks.", "The HSE06 gap, against AlScN, AlBN, AlYN and ZnMgO films: 12% off on 13 values (mark 10%); the changes are 39% off; 7 of 8 go the right way. This missed our marks.", "The dopant's share past which rock salt is lower than wurtzite, against where it first appears in films: 33% off on 4 values (mark 25%). This missed our marks. It's 49% against 35 to 40% in AlScN, 37% against 58% in ZnMgO, and 19% against 30% in AlCrN.", "Other dopants weren't checked, nor the effects of vacancies or strain.", "VASP's r²SCAN+rVV10 differs by 1% on 7 energies (of 339 meV per formula unit on average).", "In undoped crystals, on 33 energies (of 350 meV per formula unit on average), the differences from the RPA are 3% for r²SCAN+rVV10, 5% for r²SCAN, 9% for PBEsol, 6% for LDA and 4% for HSE06.", "A doped cell's stress-free phases are searched twice, the second time harder. So a lower form may remain.", "Another quasi-random arrangement of the dopants changed 36 energies between phases by 5% on average, and 27 meV per formula unit at most."], "energy_over_the_wurtzite_phase_meV_per_formula_unit": {"layered hexagonal (held flat)": {"r²SCAN+rVV10": 97.9, "r²SCAN": 104.2, "PBEsol": 107.2, "LDA": 112.6, "HSE06": 136.0, "methods_agree_on_the_sign": "yes"}}, "lowest_of_these": {"r²SCAN+rVV10": "wurtzite", "r²SCAN": "wurtzite", "PBEsol": "wurtzite", "LDA": "wurtzite", "HSE06": "wurtzite"}, "changes": {"from": "ZnO with Cd on 25% of the cation sites, as a (0001) film at 0% biaxial strain", "the layered hexagonal (held flat) phase's energy over the wurtzite phase's, in meV per formula unit": {"r²SCAN+rVV10": -119.3, "r²SCAN": -122.5, "PBEsol": -118.1, "LDA": -129.4, "HSE06": -151.2, "methods_agree_on_the_sign": "yes"}, "the wurtzite phase's gap, in eV": {"r²SCAN+rVV10": 0.06, "r²SCAN": 0.05, "PBEsol": 0.06, "LDA": 0.06, "HSE06": 0.04, "methods_agree_on_the_sign": "yes"}, "the wurtzite phase's last filled and first empty levels, in eV": {"HSE06": [-0.13, -0.09]}}, "phases": {"wurtzite": {"search": "PET-MAD relaxed 17 starts, of which 17 kept this phase, and r²SCAN+rVV10 refined 1.", "r²SCAN+rVV10": {"a_A": 3.419, "c_A": 5.089, "c_over_a": 1.489, "mean_u": 0.4032, "least_and_most_buckling_of_a_column_A": [0.27, 0.57], "volume_per_cation_site_A3": 25.76, "by_element": {"Zn": {"coordination": 4.0, "bond_A": 1.992, "bader_charge_e": 1.29}, "Cd": {"coordination": 4.1, "bond_A": 2.202, "bader_charge_e": 1.22}, "O": {"coordination": 3.8, "bond_A": 2.024, "bader_charge_e": -1.27}}, "mean_stress_in_the_plane_GPa": 4.7}, "r²SCAN": {"a_A": 3.43, "c_A": 5.117}, "PBEsol": {"a_A": 3.42, "c_A": 5.126}, "LDA": {"a_A": 3.376, "c_A": 5.059}, "gap_eV": {"r²SCAN+rVV10": 0.82, "r²SCAN": 0.86, "PBEsol": 0.37, "LDA": 0.42, "HSE06": 2.04}}, "layered hexagonal (held flat)": {"r²SCAN+rVV10": {"a_A": 3.419, "c_A": 4.716, "c_over_a": 1.379, "mean_u": 0.5, "least_and_most_buckling_of_a_column_A": [0.0, 0.0], "volume_per_cation_site_A3": 23.87, "by_element": {"Zn": {"coordination": 3.6, "bond_A": 1.958, "bader_charge_e": 1.3}, "Cd": {"coordination": 4.4, "bond_A": 2.188, "bader_charge_e": 1.23}, "O": {"coordination": 3.6, "bond_A": 1.999, "bader_charge_e": -1.28}}, "mean_stress_in_the_plane_GPa": -7.3}, "r²SCAN": {"a_A": 3.43, "c_A": 4.75}, "PBEsol": {"a_A": 3.42, "c_A": 4.758}, "LDA": {"a_A": 3.376, "c_A": 4.69}, "gap_eV": {"r²SCAN+rVV10": 0.98, "r²SCAN": 1.02, "PBEsol": 0.53, "LDA": 0.6, "HSE06": 2.25}, "last_filled_and_first_empty_levels'_shifts_from_the_wurtzite_phase_eV": {"HSE06": [0.07, 0.28]}}}, "r²SCAN+rVV10_structure_of_the_wurtzite_phase": {"cell_A": [[10.257, 0.0, 0.0], [0.0, 11.844, 0.0], [0.0, 0.0, 10.179]], "fractional_positions": {"Zn": "0.9967 0.0059 0.0014; 0.1578 0.2525 0.0047; 0.9991 0.1635 0.2524; 0.1605 0.4122 0.2461; 0.9921 0.0033 0.5020; 0.1530 0.2536 0.5000; 0.9937 0.1673 0.7528; 0.1550 0.4148 0.7571; 0.9986 0.4984 0.9982; 0.0012 0.6697 0.2565; 0.1569 0.9209 0.2559; 0.9944 0.5001 0.5057; 0.1559 0.7530 0.5036; 0.9904 0.6634 0.7450; 0.1566 0.9199 0.7461; 0.3278 0.1741 0.2600; 0.5036 0.4092 0.2566; 0.5092 0.2474 0.4947; 0.3308 0.4942 0.0072; 0.5046 0.7455 0.9957; 0.5058 0.9228 0.2576; 0.5098 0.7508 0.5055; 0.5060 0.9144 0.7444; 0.8375 0.2502 0.9993; 0.6712 0.1616 0.2591; 0.6754 0.9983 0.5040; 0.8347 0.2500 0.5047; 0.6770 0.1625 0.7437; 0.8377 0.4150 0.7544; 0.6688 0.5026 0.9960; 0.8379 0.7495 0.9997; 0.8391 0.9191 0.2547; 0.6766 0.5024 0.5068; 0.8344 0.7511 0.5021; 0.6778 0.6706 0.7548; 0.8399 0.9152 0.7474", "Cd": "0.1561 0.7493 0.9913; 0.3328 0.9985 0.0078; 0.5049 0.2537 0.0035; 0.3324 0.9978 0.4867; 0.3261 0.1653 0.7380; 0.5049 0.4172 0.7387; 0.3328 0.6686 0.2450; 0.3272 0.4963 0.4852; 0.3319 0.6700 0.7436; 0.6740 0.9949 0.9956; 0.8386 0.4134 0.2451; 0.6707 0.6701 0.2437", "O": "0.9987 0.0031 0.1978; 0.1615 0.2476 0.2020; 0.9947 0.1653 0.4481; 0.1429 0.4114 0.4399; 0.9962 0.0064 0.6969; 0.1451 0.2569 0.6950; 0.9989 0.1687 0.9491; 0.1638 0.4164 0.9550; 0.0138 0.5112 0.1929; 0.1537 0.7612 0.2085; 0.9960 0.6635 0.4528; 0.1448 0.9130 0.4503; 0.9972 0.4999 0.7014; 0.1458 0.7564 0.7011; 0.9824 0.6542 0.9390; 0.1514 0.9267 0.9401; 0.3312 0.0041 0.2313; 0.5024 0.2427 0.2230; 0.3286 0.1862 0.4579; 0.5192 0.4134 0.4546; 0.3326 0.9810 0.7046; 0.5161 0.2378 0.6901; 0.3191 0.1768 0.9558; 0.5001 0.4323 0.9547; 0.3339 0.4824 0.2091; 0.5007 0.7695 0.1894; 0.3328 0.6847 0.4681; 0.5198 0.9111 0.4519; 0.3139 0.4900 0.7011; 0.5189 0.7516 0.7003; 0.3421 0.6578 0.9671; 0.4997 0.9034 0.9384; 0.6717 0.9993 0.2128; 0.8332 0.2335 0.1946; 0.6742 0.1626 0.4548; 0.8338 0.4140 0.4616; 0.6733 0.9971 0.7023; 0.8351 0.2528 0.7003; 0.6819 0.1717 0.9380; 0.8335 0.4149 0.9544; 0.6543 0.4923 0.1908; 0.8504 0.7601 0.1949; 0.6712 0.6652 0.4602; 0.8352 0.9142 0.4506; 0.6870 0.5096 0.7029; 0.8351 0.7538 0.6968; 0.6725 0.6678 0.9539; 0.8526 0.9075 0.9416"}}, "run_times": ["one phase's search with PET-MAD, and its r²SCAN+rVV10 relaxations in our DFT code, 2 runs (96 atoms): 112 to 155 s each on 4 vCPUs (AMD EPYC).", "one phase's r²SCAN+rVV10 relaxations in our DFT code as a clamped film, with starts and steps from PET-MAD (96 atoms): 118 s on 8 vCPUs (AMD EPYC).", "one route's r²SCAN+rVV10 relaxations and elastic bands in our DFT code, with starts and steps from PET-MAD (96 atoms): 670 s on 8 vCPUs (AMD EPYC 9755).", "r²SCAN+rVV10 single points in our DFT code, with a search for lower electronic states and Bader charges (96 atoms): 581 s on 8 vCPUs (AMD EPYC 9755).", "the phases, bands and saddle relaxed again in r²SCAN, in our DFT code, with steps from PET-MAD (96 atoms): 609 s on 8 vCPUs (AMD EPYC 9755).", "r²SCAN single points in our DFT code, with a search for lower electronic states (96 atoms): 104 s on 8 vCPUs (AMD EPYC 9755).", "the phases, bands and saddle relaxed again in PBEsol, in our DFT code, with steps from PET-MAD (96 atoms): 471 s on 8 vCPUs (AMD EPYC 9755).", "PBEsol single points in our DFT code, with a search for lower electronic states (96 atoms): 452 s on 8 vCPUs (AMD EPYC 9755).", "the phases, bands and saddle relaxed again in LDA, in our DFT code, with steps from PET-MAD (96 atoms): 614 s on 8 vCPUs (AMD EPYC 9755).", "LDA single points in our DFT code, with a search for lower electronic states (96 atoms): 496 s on 8 vCPUs (AMD EPYC 9755).", "HSE06 single points in our DFT code, with a search for lower electronic states (96 atoms): 69 s on one H100."]}